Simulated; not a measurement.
{"title": "A matched pair for the selective deposition of Ru: Ru(dmbd)(CO)₃, with no inhibitor, on O-covered W and on SiOCH", "precursor": "Ru(dmbd)(CO)₃ [tricarbonyl(2,3-dimethylbutadiene)ruthenium]", "co-reactant": "H₂ [hydrogen]", "series": ["Selective deposition: Ru(dmbd)(CO)₃ [tricarbonyl(2,3-dimethylbutadiene)ruthenium], with no inhibitor, on two surfaces. The first is each member in turn, and the second is methylated amorphous SiO₂ (a model of SiOCH), with 2.8 Si–CH₃ and 1.4 OH per nm²"], "method": "Plane-wave PAW DFT, on periodic slabs. Learned potentials quenched any glass and proposed the poses and paths, and r²SCAN+rVV10 refined the lowest, so it gives the structures, bond lengths and charges. The other functionals' energies are single points on those structures, with hybrids only where the slab has a gap. A lower pose or path may exist, and only a few sorts of first reaction were searched.", "known_errors": "Such calculations failed our test of whether they predict a measured selectivity. A kinetic rule, which we fixed beforehand, turned their energies into a call of growth on one surface, on the other, or with no selectivity. It was right for 22 of 50 published cases (44%), where always saying “no selectivity” is right for 25. Of the 25 selective cases it got 6 and had 3 backwards, and it called 9 of the other 25 selective. Where all the functionals agreed it was right for 19 of 38. On 24 further cases it got 11, as does that same guess. This tests the slabs, the energies and that rule together, and says nothing of any one energy's accuracy. The simpler comparisons of rates that are given here weren't tested themselves, and neither they nor the methods' agreement should be read as a forecast of whether or where a film grows. Each surface is one small, ideal patch, which is taken to stay as it is. A rate is that of the most reactive site that was found, however scarce, so a face with few such sites can seem as reactive as one with many. Steps, grain boundaries, dirt, later reactions, the precursor's decomposition in the gas and the growth of nuclei are left out, so a ratio of first steps' rates isn't a film's selectivity. This method's transition states missed our check against measurements: r²SCAN+rVV10 put 18 of 19, mostly of small molecules on silicon and metals, lower against the gas than experiments do, and was off by 0.38 eV on average (76% of their mean size, or 3.7 decades in a rate at 250 °C), and rev-vdW-DF2 by 0.30 eV (59%). A second check judged r²SCAN+rVV10's mean errors by pass marks that we fixed beforehand. Its measurements are mostly of small molecules, and its desorptions mostly of weakly bound ones, near 200 K. The 55 free-energy barriers to desorption from metals were 22% off, mostly too high, which passes, but is no better than guessing one value for all (rev-vdW-DF2 was 30% off, mostly too low, and misses). Without Au and Ag r²SCAN+rVV10's error is 32%, which would miss. The 31 on bare oxides and graphite were 18% off, which passes (rev-vdW-DF2 was 29% off, and misses). The 20 prefactors of desorption were 1.5 decades off, mostly too high, which only just passes, but is no better than guessing one value for all. The 16 free-energy barriers to a first reaction on metals were 26% off, mostly too low, which misses (rev-vdW-DF2 was 26% off, mostly too low, and misses). The 14 free-energy barriers to a layer's decomposition on metals were 51% off, mostly too high, which misses, and is no better than guessing one value for all (rev-vdW-DF2 was 50% off, and misses). The worst was four times too high, in a perfect layer that left its fragments no free site, and 3 more layers gave no value. The 10 chances that a precursor reacts at a collision were 4.2 decades off, too high in 8, which misses, and is no better than guessing one value for all (rev-vdW-DF2 was 4.0 decades off, too high in 8, and misses). About half of those references are our estimates from the dose that saturates a face, whereas the calculation is for its best site. The 12 chances that H₂ or CH₄ reacts at a collision with a metal were 1.6 decades off, too high in 12, which passes (rev-vdW-DF2 was 1.0 decades off, too high in 10, and passes). The 43 full layers' densities were 27% off, which misses. On metals the outcome was right for 42 of 43 molecules that react on heating, and 18 of 27 that leave whole, which misses. Another 5 of its slowest cases hadn't ended. No rate was checked for a precursor of Mo, Ru or Hf, on a native oxide, or for any precursor on a layer. The SiOCH slab may not be in its lowest form. ", "definitions": "Energies are electronic ones, in eV, with no zero-point term. A binding energy, a top and a reaction energy count from the surface and the molecule apart, and are negative where they lie lower. A reaction's top is its highest saddle, or what stands in for one, and its products may lie higher still. Its barrier is that top above the whole molecule's bound state, as it's given. No barrier was searched between that state and the gas or a path's start, so the desorption barrier is taken as the binding's size. A reaction's values are those of the site where its path was followed, and its product may lie lower at another. A table of the fastest reaction's rates takes each method's own fastest at each temperature. A star marks what is bound to the surface, and ·H a molecule or ligand that has taken up a hydrogen.", "rates": {"about": "Rates are by transition-state theory, from each named method's energies on r²SCAN+rVV10's structures, with a value for each temperature. The spread is the range of the methods' logarithms. rev-vdW-DF2 and optB88-vdW are close kin, so their agreement shows little. Gases are ideal, with their translation, rigid rotation, symmetry number and spin. Calculated vibrations are r²SCAN+rVV10's harmonic ones, of the whole molecule and of the surface's light atoms that it engages. A small imaginary one counts as real, and any under 50 cm⁻¹ is raised to that. Estimated vibrations come from a rule of ours, which turns a gas's rigid motions into soft vibrations and is fitted to calculated ones, so their prefactors are only typical ones. On 919 calculated states, most of them outside that fit, it misses the free energy's thermal part by 12% on average (about 13-fold in a rate at 280 °C), and by far more with bulky ligands, so it's shifted to match a like calculated state where there is one. Where H₂ meets a precursor's fragment, the estimate for a top or an added product is instead the median of the like calculated ones, which misses those by 7% on average. Every site is taken to cover 0.2 nm², to match the calculated one, to ignore its neighbours and to trap each molecule that strikes it while it's empty. Desorption follows from that by detailed balance. “At once” marks a constant over kT/h, about 10¹³ s⁻¹, where this theory fails and no spread is given. A reaction's rate is how fast an unreacted site is converted for good, if that were its only reaction. A product can fall back until its by-product leaves, or until a further step uses it up, which is assumed to take a second. Only the time that a site spends unreacted is counted, so a rate can exceed that step's. An H atom that splits off an arriving molecule on a metal is assumed not to return. The rate includes the wait for a molecule, so it can't exceed the collisions, and methods that all reach that limit may still differ on the barrier. Tunnelling, other conformers and a weakly bound molecule's free gliding are left out, so the spread isn't the whole error. These are single steps on an ideal face, and not rates of growth.", "celsius": [150, 250, 350], "pressures_Pa": {"precursor": 10, "co-reactant": 100}}, "surfaces": {"O-covered W": {"is": "W(110), with half a layer of O in threefold hollows (2×1)", "work_function_eV": {"r²SCAN+rVV10": 5.13}}, "SiOCH": {"is": "methylated amorphous SiO₂ (a model of SiOCH), with 2.8 Si–CH₃ and 1.4 OH per nm²", "note": "This is one patch of 1.5 nm² of one glass, whose sites differ from each other and from other patches'. It has strained small rings, and hollows about 5 Å deep. Its methyls are all on top, where a real low-k film also has them inside, and often pores.", "slab's_band_edges_from_the_vacuum_eV": {"r²SCAN+rVV10": {"highest_filled": -7.73, "lowest_empty": -1.43}, "HSE06-D3(BJ)": {"highest_filled": -8.57, "lowest_empty": -1.24}}}}, "precursor_on_the_clean_surfaces": {"O-covered W": {"cell": "1.13 nm², 72 atoms before the gas, 3×3 k-points and 540 eV", "whole_molecule": {"held_by": "6 bonds between its C and the face's W, 3 bonds between its O and the face's W and 2 bonds between its Ru and the face's W", "shortest_distances_Å": {"its C to the face's W": 2.19, "its O to the face's W": 2.12, "its Ru to the face's W": 2.91}, "its_most_stretched_bond": "C–O, by 19%", "bader_charge_of_the_bound_molecule_e": -1.53, "binding_energy_eV": {"r²SCAN+rVV10": -1.82, "rev-vdW-DF2": -1.38, "optB88-vdW": -1.33, "spread": "0.49 eV (27%)"}, "vibrations": "calculated"}, "fastest_reaction_by_r²SCAN+rVV10_at_250_C": {"equation": "Ru(dmbd)(CO)₃ → Ru(dmbd)(CO)₂* + CO*", "doubts": ["Some of these results are doubtful; see the notes after them."], "sort": "scission of its Ru–CO bond", "lengths_at_its_top_Å": {"Ru–C, parting": 2.28}, "bader_charge_of_the_gas's_atoms_at_its_end_e": -1.38, "barrier_eV": {"r²SCAN+rVV10": 0.81, "rev-vdW-DF2": 0.71, "optB88-vdW": 0.62, "spread": "0.19 eV (23%)"}, "top_eV": {"r²SCAN+rVV10": -1.01, "rev-vdW-DF2": -0.68, "optB88-vdW": -0.71, "spread": "0.33 eV (33%)"}, "reaction_energy_eV": {"r²SCAN+rVV10": -1.97, "rev-vdW-DF2": -1.5, "optB88-vdW": -1.47, "spread": "0.50 eV (25%)"}, "vibrations": "calculated", "log10_prefactor_per_second_at_250_C": 13.4, "notes_on_the_results": {"doubts": ["By r²SCAN+rVV10 at 250 °C its product mostly falls back, so its rate rests on the assumed further step, and would be higher if that is quicker, as when its parts move apart on the metal or one of them desorbs.", "Another proposed path, which might be lower, came to nothing in DFT."]}}, "other_reactions": [{"equation": "Ru(dmbd)(CO)₃ → RuC₈H₁₀O₂* + CO*", "doubts": ["Some of these results are doubtful; see the notes after them."], "r²SCAN+rVV10": {"top_eV": -0.5, "reaction_energy_eV": -1.91}, "notes_on_the_results": {"doubts": ["One of its bonds parts where no saddle was located, so its saddle is that of another stage.", "Its saddle is very loose, or another motion's.", "Its reaction energy is that of a lower form of the product, to which no way was calculated."]}}, {"equation": "Ru(dmbd)(CO)₃ → C₉H₉O₃Ru* + H*, by C–H scission, on the face's metal atoms", "doubts": ["Some of these results are doubtful; see the notes after them."], "r²SCAN+rVV10": {"top_eV": -0.33, "reaction_energy_eV": -0.99}, "notes_on_the_results": {"doubts": ["Another proposed path, which might be lower, came to nothing in DFT."]}}, {"equation": "Ru(dmbd)(CO)₃ → Ru(CO)₃* + dmbd* (one of its paths)", "doubts": ["Some of these results are doubtful; see the notes after them."], "r²SCAN+rVV10": {"reaction_energy_eV": -1.71}, "notes_on_the_results": {"doubts": ["Another proposed path, which might be lower, came to nothing in DFT.", "One of its bonds parts where no saddle was located, so its saddle is that of another stage."]}}, {"equation": "Ru(dmbd)(CO)₃ → Ru(CO)₃* + dmbd* (one of its paths)", "doubts": ["Some of these results are doubtful; see the notes after them."], "r²SCAN+rVV10": {"top_eV": 0.53, "reaction_energy_eV": -1.96}, "notes_on_the_results": {"doubts": ["Its saddle is DFT's version of a proposed path's top, and wasn't joined to the reactants and the product, so a higher one may lie on the way.", "On its path the molecule comes near its periodic image, so the values include that contact."]}}]}, "SiOCH": {"cell": "1.45 nm², 109 atoms before the gas, 1×1 k-points and 540 eV", "whole_molecule": {"held_by": "1 hydrogen bond between its O and the face's H", "shortest_distances_Å": {"its O to the face's H": 2.14}, "bader_charge_of_the_bound_molecule_e": 0.0, "binding_energy_eV": {"r²SCAN+rVV10": -0.69, "rev-vdW-DF2": -0.59, "optB88-vdW": -0.89, "HSE06-D3(BJ)": -0.77, "ωB97M-V": -0.72, "spread": "0.30 eV (43%)"}, "vibrations": "calculated", "desorption": {"log10_rate_constant_per_second": {"r²SCAN+rVV10": [11.8, "at once", "at once"], "rev-vdW-DF2": [12.9, "at once", "at once"], "optB88-vdW": [9.3, 11.1, 12.3], "HSE06-D3(BJ)": [10.8, 12.3, "at once"], "ωB97M-V": [11.3, 12.7, "at once"], "spread": [3.6, null, null]}}}, "fastest_reaction_by_r²SCAN+rVV10_at_250_C": {"equation": "O–H* + Ru(dmbd)(CO)₃ → O–Ru(CO)₃(dmbd·H)*", "doubts": ["Some of these results are doubtful; see the notes after them."], "sort": "addition of the face's O–H to its dmbd ligand and its Ru", "lengths_at_its_top_Å": {"O–H, parting": 1.56, "H–C, forming": 1.22, "Ru–O, forming": 2.97}, "bader_charge_of_the_gas's_atoms_at_its_end_e": 0.7, "barrier_eV": {"r²SCAN+rVV10": 1.22, "rev-vdW-DF2": 1.19, "optB88-vdW": 1.19, "HSE06-D3(BJ)": 1.28, "ωB97M-V": 1.23, "spread": "0.09 eV (7%)"}, "top_eV": {"r²SCAN+rVV10": 0.53, "rev-vdW-DF2": 0.6, "optB88-vdW": 0.3, "HSE06-D3(BJ)": 0.51, "ωB97M-V": 0.5, "spread": "0.30 eV (57%)"}, "reaction_energy_eV": {"r²SCAN+rVV10": -0.7, "rev-vdW-DF2": -0.55, "optB88-vdW": -0.91, "HSE06-D3(BJ)": -0.66, "ωB97M-V": -0.73, "spread": "0.36 eV (51%)"}, "vibrations": "calculated", "log10_prefactor_per_second_at_250_C": 12.1, "notes_on_the_results": {"doubts": ["By r²SCAN+rVV10 at 250 °C its product mostly falls back, so its rate rests on the assumed further step, and would be higher if that is quicker.", "A path with a saddle 0.34 eV lower was passed over, for its poorer product or its other stages."]}}, "other_reactions": [{"equation": "Ru(dmbd)(CO)₃ → Ru(dmbd)(CO)₂* + CO", "r²SCAN+rVV10": {"top_eV": 0.94, "reaction_energy_with_the_by_product_in_the_gas_eV": 1.06}}]}}, "co_reactant_on_the_clean_surface": {"O-covered W": {"cell": "1.13 nm², 72 atoms before the gas, 3×3 k-points and 540 eV", "whole_molecule": {"held_by": "no bond or hydrogen bond, going by distances", "shortest_distances_Å": {"its H to the face's W": 3.4}, "bader_charge_of_the_bound_molecule_e": 0.0, "binding_energy_eV": {"r²SCAN+rVV10": -0.06, "rev-vdW-DF2": -0.06, "optB88-vdW": -0.07, "spread": "0.01 eV"}, "vibrations": "calculated", "desorption": {"log10_prefactor_per_second_at_250_C": 11.5, "log10_rate_constant_per_second": {"r²SCAN+rVV10": [11.8, 11.7, 11.7], "rev-vdW-DF2": [11.8, 11.8, 11.7], "optB88-vdW": [11.6, 11.6, 11.6], "spread": [0.2, 0.2, 0.1]}}}, "fastest_reaction_by_r²SCAN+rVV10_at_250_C": {"equation": "H₂ → H* + H*", "doubts": ["Some of these results are doubtful; see the notes after them."], "sort": "a reaction in which its H–H bond parts", "lengths_at_its_top_Å": {"H–H, parting": 0.76}, "bader_charge_of_the_gas's_atoms_at_its_end_e": -0.85, "barrier_eV": {"r²SCAN+rVV10": 0.07, "rev-vdW-DF2": 0.11, "optB88-vdW": 0.13, "spread": "0.06 eV"}, "top_eV": {"r²SCAN+rVV10": 0.01, "rev-vdW-DF2": 0.06, "optB88-vdW": 0.05, "spread": "0.05 eV"}, "reaction_energy_eV": {"r²SCAN+rVV10": -1.09, "rev-vdW-DF2": -0.88, "optB88-vdW": -0.78, "spread": "0.31 eV (28%)"}, "vibrations": "calculated and estimated", "log10_prefactor_per_second_at_250_C": 10.4, "notes_on_the_results": {"doubts": ["By r²SCAN+rVV10 at 250 °C its H could return within a second, so its rate holds only if that H is carried off.", "Its saddle is very loose, or another motion's."]}}, "log10_rate_of_the_fastest_reaction_per_site_per_second": {"r²SCAN+rVV10": [4.2, 4.3, 4.4], "rev-vdW-DF2": [3.6, 3.8, 4.0], "optB88-vdW": [3.6, 3.9, 4.0], "spread": [0.6, 0.5, 0.4]}, "other_reactions": [{"equation": "H₂ → H* + H*, on the face's metal atoms", "r²SCAN+rVV10": {"top_eV": 0.0, "reaction_energy_eV": -1.1}}, {"equation": "H₂ → H* + H*, with one H going to the face's O", "doubts": ["Some of these results are doubtful; see the notes after them."], "r²SCAN+rVV10": {"top_eV": 0.83, "reaction_energy_eV": -0.19}, "notes_on_the_results": {"doubts": ["At 250 °C its product mostly falls back.", "Another proposed path, which might be lower, came to nothing in DFT."]}}]}}, "co_reactant_on_what_the_precursor_leaves_at_250_C": {"SiOCH": {"the_fragment": "It's the product of O–H* + Ru(dmbd)(CO)₃ → O–Ru(CO)₃(dmbd·H)*. The fragment is taken as given. By r²SCAN+rVV10 at 250 °C and 10 Pa it forms at 10^-7.8 s⁻¹ for each site, and falls back at 10^1.6 s⁻¹. ·H₂ marks a ligand that has taken up two hydrogens. An atom that is called the face's may be the fragment's.", "cell": "1.45 nm², 132 atoms before the gas, 1×1 k-points and 540 eV", "whole_molecule": {"held_by": "no bond or hydrogen bond, going by distances", "shortest_distances_Å": {"its H to the face's O": 2.68}, "bader_charge_of_the_bound_molecule_e": 0.0, "binding_energy_eV": {"r²SCAN+rVV10": -0.07, "rev-vdW-DF2": -0.08, "optB88-vdW": -0.1, "HSE06-D3(BJ)": -0.08, "ωB97M-V": -0.08, "spread": "0.03 eV"}, "vibrations": "calculated", "desorption": {"log10_prefactor_per_second_at_250_C": 12.6, "log10_rate_constant_per_second": {"r²SCAN+rVV10": [12.8, 12.8, 12.7], "rev-vdW-DF2": [12.7, 12.7, 12.7], "optB88-vdW": [12.4, 12.5, 12.5], "HSE06-D3(BJ)": [12.7, 12.7, 12.6], "ωB97M-V": [12.7, 12.7, 12.7], "spread": [0.4, 0.3, 0.2]}}}, "fastest_reaction_by_r²SCAN+rVV10_at_250_C": {"equation": "Ru(CO)₃(dmbd·H)* + H₂ → RuH(CO)₃* + dmbd·H₂", "doubts": ["Some of these results are doubtful; see the notes after them."], "sort": "transfer of its hydrogen to the fragment's dmbd·H", "lengths_at_its_top_Å": {"H–H, parting": 1.06, "H–C, forming": 1.55, "Ru–H, forming": 1.7}, "barrier_eV": {"r²SCAN+rVV10": 1.05, "rev-vdW-DF2": 1.06, "optB88-vdW": 1.09, "HSE06-D3(BJ)": 0.91, "ωB97M-V": 1.07, "spread": "0.18 eV (17%)"}, "top_eV": {"r²SCAN+rVV10": 0.98, "rev-vdW-DF2": 0.98, "optB88-vdW": 0.98, "HSE06-D3(BJ)": 0.82, "ωB97M-V": 0.99, "spread": "0.17 eV (17%)"}, "reaction_energy_with_the_by_product_in_the_gas_eV": {"r²SCAN+rVV10": 0.89, "rev-vdW-DF2": 0.85, "optB88-vdW": 1.04, "HSE06-D3(BJ)": 0.66, "ωB97M-V": 0.86, "spread": "0.38 eV (43%)"}, "the_same_with_the_product_settled_to_a_lower_form_which_the_rates_do_not_use_eV": {"r²SCAN+rVV10": 0.75, "rev-vdW-DF2": 0.75, "optB88-vdW": 0.87, "HSE06-D3(BJ)": 0.5, "ωB97M-V": 0.71, "spread": "0.37 eV (49%)"}, "desorption_barrier_of_the_by_product_eV": {"r²SCAN+rVV10": 0.79, "rev-vdW-DF2": 0.71, "optB88-vdW": 0.96, "HSE06-D3(BJ)": 0.74, "ωB97M-V": 0.87, "spread": "0.25 eV (32%)"}, "vibrations": "calculated", "log10_prefactor_per_second_at_250_C": 11.5, "notes_on_the_results": {"doubts": ["A stretch of its way has no located saddle, and a higher one may lie there."]}}, "log10_rate_of_the_fastest_reaction_per_site_per_second": {"r²SCAN+rVV10": [-7.3, -4.9, -3.1], "rev-vdW-DF2": [-7.3, -4.8, -2.8], "optB88-vdW": [-6.9, -4.2, -2.4], "HSE06-D3(BJ)": [-5.4, -3.5, -2.1], "ωB97M-V": [-5.7, -3.1, -1.3], "spread": [1.9, 1.8, 1.8]}, "other_reactions": [{"equation": "Ru(CO)₃(dmbd·H)* + H₂ → RuH(CO)₃(dmbd·H)* + H*, with that H on an atom that held the fragment", "r²SCAN+rVV10": {"top_eV": 1.14, "reaction_energy_eV": 0.38}, "notes_on_the_results": {"doubts": ["At 250 °C its product mostly falls back."]}}, {"equation": "Ru(CO)₃(dmbd·H)* + H₂ → Ru(CO)₂(dmbd·H)(H₂)* + CO", "doubts": ["Some of these results are doubtful; see the notes after them."], "r²SCAN+rVV10": {"top_eV": 1.34, "reaction_energy_with_the_by_product_in_the_gas_eV": 1.06}, "notes_on_the_results": {"doubts": ["Its saddle is very loose, or another motion's."]}}]}}, "comparison": {"about": "These are calculated steps on ideal slabs, and no forecast of whether or where a film grows, even where the methods agree. A rule that we built on such steps called 22 of 50 published cases of selective deposition rightly (44%), where always saying “no selectivity” gets 25. What follows comes from the same states as the rates above. The precursor's uptake is how often an empty site gains it for at least a second. Where the bound molecule stays that long, every collision is assumed to count, less any that a calculated saddle before that state turns back. Otherwise it's the collisions times the chance of its likeliest reaction that leaves its central atom there. It has a range where a product can fall back or carry that atom off, or where the whole molecule, if it ignored its neighbours, would fill most sites but leaves within a second, as the further step that uses that state up takes a second or no time. Where r²SCAN+rVV10 has a by-product leave within that second, its calculated exit is the further step, and gives no range.", "log10_of_the_precursor's_uptake_on_O-covered W_over_that_on_SiOCH": {"r²SCAN+rVV10": [13.3, "9.8 to 13.6", "6.6 to 13.5"], "rev-vdW-DF2": ["11.1 to 14.0", "6.0 to 13.5", "3.9 to 11.5"], "optB88-vdW": ["7.2 to 10.3", "3.3 to 10.3", "0.6 to 9.4"], "spread": [6.1, 6.5, 6.0]}, "at_250_C": "By r²SCAN+rVV10, on O-covered W the precursor is taken up by reacting (Ru(dmbd)(CO)₃ → Ru(dmbd)(CO)₂* + CO*), at about 10^2 s⁻¹, or at about 10^4 s⁻¹ if the whole molecule, which fills most sites but leaves within a second, is used up at once. On O-covered W that reaction may have an easier way than the one that is given, so the rate may be too low. On SiOCH the precursor is taken up by reacting (O–H* + Ru(dmbd)(CO)₃ → O–Ru(CO)₃(dmbd·H)*), at about 10^-9 s⁻¹, or at about 10^-8 s⁻¹ if that product, which can fall back, is used up at once. On SiOCH that reaction may have an easier way than the one that is given, so the rate may be too low. Its calculated uptake is at least tenfold faster on O-covered W by all 3 methods."}}